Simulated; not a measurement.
{"formula": "FePt2", "space_group": "Immm", "property": "orbital make-up of the electronic states", "method": {"name": "r²SCAN, with Löwdin's projections of the states", "program": "our DFT code", "known_error": "In our tests on 61 crystals, our DFT code and VASP agreed within 0.05 eV on a centre and 1 point on a share nine times in ten, but another choice of orbitals often changes a share by 10 to 60% of itself, and typically moves a centre by 0.1 eV, or by 0.3 for an early metal's d and 0.7 for a metal's p."}, "notes": ["Our DFT code projects the states on free atoms' orbitals, made orthogonal by Löwdin's method, and our own script averages over energy, so counts and shares are approximate.", "A shell's centre is the mean energy of the middle 80% of its filled states, over all its element's atoms, and its marks are the means around their 10% and 90% points. Its count includes its share of the bonds, so a formally empty shell has one too.", "Energies are from the Fermi level, and states are counted down to −12 eV. A shell may have gaps between its marks, so its centre is a mean and needn't be a level. Weight in a distant band can pull a mark far out, and the centre too.", "Densities of states are of both spins, and are converged to about 5%, except beside narrow peaks and in dips. Those at the Fermi level are averaged over about 0.1 eV, so beside a steep edge they take in its tail.", "The rest of the states lies in shells that aren't named, such as most elements' outer s, or in no orbital, as between the atoms. Most metals' empty p shells aren't projected on, so their neighbours' counts and shares take in part of that weight.", "These states are calculated without spin–orbit coupling, which would split Pt 5d.", "The remaining notes are on the crystal's structure and ground state.", "r²SCAN puts the magnetic metals Cr, Fe and Co too low in energy beside many of their compounds, so one that has been made can seem unstable, most of all where that element is among its competing phases.", "r²SCAN can give a metal moments that are too large, or that the real one lacks, and can choose the wrong order."], "caution": "The crystal's structure or ground state is in some doubt; see the notes after the results.", "values": {"filled_shells": {"Fe 3d": {"electrons_per_atom": 6.4, "centre_eV": -3.59, "lower_mark_eV": -5.7, "upper_mark_eV": -0.9}, "Pt 5d": {"electrons_per_atom": 9.0, "centre_eV": -3.44, "lower_mark_eV": -6.0, "upper_mark_eV": -0.8}}, "states_at_the_fermi_level_per_eV_per_atom": 0.57, "mean_states_per_eV_per_atom_in_ranges_from_the_fermi_level": {"−1.5 to 0 eV": 1.11, "−0.3 to 0 eV": 0.64, "0 to 0.3 eV": 0.52, "0 to 1.5 eV": 0.82}, "shares_at_the_fermi_level_percent": {"Pt 5d": 50, "Fe 3d": 34, "the rest": 16}, "states_at_the_fermi_level_per_eV_per_atom_of_its_element": {"Fe 3d": 0.59, "Pt 5d": 0.43}}, "structure": {"cell": {"a": 2.744, "b": 3.707, "c": 8.541}, "sites": [["Fe", "2a", 0, 0, 0], ["Pt", "4i", 0, 0, 0.3405]], "relaxed_in": "r²SCAN", "starting_structure": "a calculated one from the Alexandria database"}, "ground_state": {"method": "r²SCAN", "program": "our DFT code", "energy_above_hull_meV_per_atom": 33, "magnetic_order": "ferromagnetic"}, "notes_on_the_results": {"notes": ["Within 1.5 eV of the Fermi level the density of states, per eV and atom and averaged over about 0.1 eV, is highest (1.58) at +1.30 eV. Within 1.5 eV of the Fermi level it is lowest (0.51) at +0.25 eV.", "The remaining notes are on the crystal's structure and ground state.", "Another structure of this formula, one from Alexandria in space group I4/mmm, lies 29 meV per atom below the crystal."]}, "run_times": {"this_property": ["Our DFT code, r²SCAN single point with density of states (3 atoms, 14×14×14 k-mesh, 25×25×25 k-mesh for the density of states, spin-polarised): 40 s on 16 vCPUs (AMD EPYC)."]}}